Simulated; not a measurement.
{"formula": "ZnCo(TeO3)Br2", "space_group": "Pccn", "property": "one free layer's structure and bands, and the energy to peel it off the crystal", "method": {"name": "r²SCAN+U+rVV10 (U = 2.3 eV on Co), with HSE06 for the gap that is marked so", "program": "dft", "known_error": "Layers with moments or a Hubbard U are all but untested against measurement, and in our tests of r²SCAN+rVV10 on others its exfoliation energies lay within the wide scatter of measurements for three crystals and 35% under the one measurement for a fourth, the gaps of 11 monolayers were on average a fifth narrower than tunnelling spectra give on a substrate (which itself narrows them), and the ionisation energies of three dichalcogenides were within 0.15 eV of the usual values on a substrate, so that with the narrow gaps their affinities came out 0.4 to 0.6 eV too large, while wide-gap BN's ionisation energy was 1.5 eV too small. Those tests were all without HSE06."}, "notes": ["The layer's gap and levels depend on the Hubbard U, and on the program: in our tests on three such layers, two programs' gaps differed by 0.03 to 0.5 eV.", "The layer's other figures leave out spin–orbit coupling.", "The free layer keeps the order of spins that it has within the crystal, and no other was tried.", "The shortest contact between the crystal's layers is Te–Br.", "The layer was relaxed with about 14 Å of vacuum between its images, keeping its symmetry, and wasn't tested for distortions or unstable vibrations. Its cell is converged to about 0.3% by its stress, with any steps made between relaxations in fixed cells.", "The space group and the ground state are the bulk crystal's, as are the sizes of the errors in the later notes, though their warnings about the method hold for the layer too.", "The remaining notes are on the crystal's structure and ground state.", "In our tests on oxides, the gap in r²SCAN with a U missed measured ones by 0.5 eV on average, and was about as often too wide as too narrow.", "r²SCAN+U+rVV10 can choose the wrong magnetic order, or give one to a crystal that really has none."], "caution": "Some of these results are doubtful; see the notes after them.", "structure": {"free_layer": {"layer_group_in_its_standard_setting": "p2_1/b11", "cell": {"a": 7.678, "b": 10.688, "gamma": 90.0}, "columns": ["element", "x", "y", "height_Å", "moment_within_its_sphere_μB"], "atoms": [["Zn", 0.3421, 0.4934, -1.68, 0.0], ["Zn", 0.8421, 0.0066, -1.68, 0.0], ["Zn", 0.1579, 0.9934, 1.68, 0.0], ["Zn", 0.6579, 0.5066, 1.68, 0.0], ["Co", 0.1121, 0.2698, -0.641, -2.56], ["Co", 0.6121, 0.2302, -0.641, 2.56], ["Co", 0.3879, 0.7698, 0.641, -2.56], ["Co", 0.8879, 0.7302, 0.641, 2.56], ["Te", 0.2918, 0.0282, -1.532, 0.0], ["Te", 0.7919, 0.4718, -1.532, 0.0], ["Te", 0.2082, 0.5282, 1.532, 0.0], ["Te", 0.7081, 0.9718, 1.532, 0.0], ["Br", 0.168, 0.3745, -3.172, -0.02], ["Br", 0.668, 0.1255, -3.172, 0.02], ["Br", 0.4332, 0.7047, -1.911, -0.02], ["Br", 0.9333, 0.7953, -1.911, 0.02], ["Br", 0.0668, 0.2047, 1.911, -0.02], ["Br", 0.5668, 0.2953, 1.911, 0.02], ["Br", 0.332, 0.8745, 3.172, -0.02], ["Br", 0.832, 0.6255, 3.172, 0.02], ["O", 0.0636, 0.0894, -1.344, -0.02], ["O", 0.5636, 0.4106, -1.344, 0.02], ["O", 0.3605, 0.1844, -0.853, 0.02], ["O", 0.8605, 0.3156, -0.853, -0.02], ["O", 0.197, 0.4437, -0.122, -0.03], ["O", 0.697, 0.0563, -0.122, 0.03], ["O", 0.303, 0.9437, 0.122, -0.03], ["O", 0.803, 0.5563, 0.122, 0.03], ["O", 0.1395, 0.6844, 0.853, 0.02], ["O", 0.6395, 0.8156, 0.853, -0.02], ["O", 0.4364, 0.5894, 1.344, -0.02], ["O", 0.9364, 0.9106, 1.344, 0.02]], "relaxed_in": "r²SCAN+U+rVV10 (U = 2.3 eV on Co)"}, "bulk_crystal": {"cell": {"a": 10.583, "b": 15.818, "c": 7.651}, "sites": [["Zn", "8e", -0.0014, 0.1039, 0.1557], ["Co", "8e", 0.2291, 0.0389, 0.3909], ["Te", "8e", 0.0255, 0.0982, 0.712], ["Br", "8e", 0.0947, 0.2059, 0.3408], ["Br", "8e", 0.2116, 0.6213, 0.4496], ["O", "8e", 0.0531, 0.0097, 0.3073], ["O", "8e", 0.0874, 0.08, 0.9399], ["O", "8e", 0.1876, 0.061, 0.6429]], "relaxed_in": "r²SCAN+U+rVV10 (U = 2.3 eV on Co)", "starting_structure": "a calculated one from the Materials Project"}}, "values": {"exfoliation_energy_meV_per_Å2": 16.9, "exfoliation_energy_meV_per_atom": 43, "layer_band_gap_eV": 3.47, "layer_gap_is_direct": true, "layer_valence_top_at": "Γ", "layer_conduction_bottom_at": "Γ", "layer_band_gap_hse06_eV": 4.3, "layer_band_gap_with_spin_orbit_eV": 3.41, "layer_ionisation_energy_eV": 7.04, "layer_electron_affinity_eV": 3.57, "layer_magnetic_order": "antiferromagnetic", "layer_thickness_between_outermost_nuclei_Å": 6.34, "layer_strain_when_freed_percent": {"least": 0.3, "greatest": 1.0}, "layer_spacing_in_the_crystal_Å": 7.91, "shortest_contact_between_layers_Å": 3.33}, "ground_state": {"method": "r²SCAN+U+rVV10", "program": "dft", "energy_above_hull_meV_per_atom": 0, "magnetic_order": "antiferromagnetic"}, "notes_on_the_results": {"notes": ["Where the edges lie is less sure than the gap, since other valleys may come close.", "In HSE06, by the DFT code, at the same positions and without spin–orbit coupling, the layer's gap is 4.30 eV. The crystal's gap in HSE06 is 4.27 eV.", "In the DFT code's r²SCAN+U+rVV10, the layer's gap is 3.41 eV with spin–orbit coupling and 3.47 eV without. The run with the coupling was started with the spins along the layer's normal.", "Its electrons with a Hubbard U keep the orbitals that they fill in the crystal."]}, "run_times": {"this_property": ["r²SCAN+U+rVV10 single point, 11 runs (spin-polarised): from 27 s (32 atoms, 9 k-points, cell with vacuum) to 3.1 min (64 atoms, 18 k-points) on 16 vCPUs, summing to 20 min.", "r²SCAN+U+rVV10 relaxation in a fixed cell, 4 runs (32 atoms, 9 k-points, spin-polarised, cell with vacuum): from 2.3 min (7 steps) to 3.9 min (5 steps) on 16 vCPUs (Intel Xeon), summing to 11 min.", "r²SCAN+U+rVV10 single point with band energies, 5 runs (32 atoms, spin-polarised, cell with vacuum): from 41 s (6 k-points, bands at 13 k-points) to 4.7 min (9 k-points, bands at 29 k-points) on 16 vCPUs, summing to 9.4 min.", "HSE06 single point with band energies, 2 runs (4 k-points, spin-polarised): 71 s (32 atoms, bands at 1 k-point, cell with vacuum) and 3.8 min (64 atoms, bands at 3 k-points) on 32 vCPUs.", "r²SCAN+U+rVV10+SOC single point with band energies (32 atoms, 6 k-points, bands at 13 k-points, cell with vacuum): 97 s on 16 vCPUs (AMD EPYC).", "Together these used 14 vCPU-hours."]}}